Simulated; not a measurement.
{"formula": "CoF2", "space_group": "P4_2/mnm", "property": "relaxed structure and ground state", "method": {"name": "vdW-DF2", "program": "VASP 6.6.1", "in_general": "The crystal is relaxed with density functional theory in VASP, a plane-wave PAW code, using vdW-DF2, a nonlocal van der Waals functional, with spin. DFT starts from a learned potential's guess (PET-MAD or PET-OMat) where that lies near the starting structure, and from the starting structure too where the guess goes far. A few collinear magnetic orders are tried wherever a moment survives, and the relaxation keeps the starting symmetry unless such an order lowers it. All this is at 0 K, for perfectly ordered crystals, without zero-point energy, spin–orbit coupling or a Hubbard U. VASP gives the energies, forces and stresses, and our own optimiser moves the atoms and the cell, with the stress corrected for the finite cutoff.", "caveats": ["This functional's exchange is a GGA's, which makes a magnetic insulator's gap far too narrow, or closes it. In our test rev-vdW-DF2 gave NiCl₂ 1.0 eV, where HSE06 gave 4.2."]}, "notes": ["This functional's exchange is a GGA's, which makes a magnetic insulator's gap far too narrow, or closes it. In our test rev-vdW-DF2 gave NiCl₂ 1.0 eV, where HSE06 gave 4.2."], "structure": {"cell": {"a": 4.781, "c": 3.28}, "sites": [["Co", "2a", 0, 0, 0], ["F", "4f", 0.303, 0.303, 0]], "relaxed_in": "vdW-DF2", "starting_structure": "a measured one from the Crystallography Open Database", "before_relaxation": {"space_group": "P4_2/mnm", "cell": {"a": 4.696, "c": 3.179}, "sites": [["Co", "2a", 0, 0, 0], ["F", "4f", 0.3034, 0.3034, 0]]}}, "values": {"volume_Å3_per_atom": 12.5, "density_g_per_cm3": 4.29, "formation_energy_eV_per_atom": -2.129, "band_gap_eV": 0.81, "least_direct_gap_eV": 0.9, "magnetic_order": "antiferromagnetic", "net_spin_moment_μB_per_formula_unit": 0.0, "largest_atomic_spin_moment_μB": 2.53}, "measured": ["Measured at 293 K: a = 4.696 Å and c = 3.179 Å (O'Toole and Streltsov, Acta Crystallographica B, 2001; COD 2103614). The relaxed volume is 7.0% larger. In the measured cell, the relaxed fractional coordinates put every atom within 0.01 Å of its measured place."], "notes_on_the_results": {"notes": ["Relaxed CoF₂: space group P4_2/mnm, 6 atoms in the primitive cell, 12.50 Å³ per atom, 4.29 g/cm³", "Neighbours: Co has 6 F (2 at 2.05 and 4 at 2.11 Å) [CoF₆ octahedron, angles 78 to 102°]. F has 3 Co (1 at 2.05 and 2 at 2.11 Å). The shortest Co–Co distance is 3.28 Å.", "Formation energy: −2.129 eV per atom, from ferromagnetic hcp Co (space group P6_3/mmc) and F₂ molecules.", "Magnetism: antiferromagnetic, with no net moment. Spins are parallel out to 3.28 Å, and opposed in all of the Co–Co pairs at 3.76 Å and in none at 4.78 Å. The spins form alternating (100) layers, 2.4 Å apart. The moments within atomic spheres, whose radii are about 0.4 of each atom's shortest bond and so grow with it, are Co ±2.53 μB.", "This is the lowest state found from ten collinear starts. On the structure relaxed from parallel spins, rougher runs with fewer k-points give the states these energies in meV per Co, by the share of Co–Co pairs that are opposed: this order (none at 3.31 Å, all at 3.76 Å and none at 4.77 Å), −26; half at 3.31 Å, 3/4 at 3.76 Å and none at 4.77 Å, −23; all at 3.31 Å, half at 3.76 Å and half at 4.77 Å, −19.8; all at 3.31 Å, half at 3.76 Å and none at 4.77 Å, −19.5; parallel, 0. With each relaxed and with the full k-points, this state lies 27 meV per Co below parallel spins. The list leaves out further states, from −19.4 up.", "Band gap (vdW-DF2): 0.81 eV, indirect, from M to A. The least direct gap is 0.90 eV, at R."]}, "run_times": {"this_calculation": ["VASP, vdW-DF2 single point, 13 runs: from 16 s (6 atoms, 175 k-points, light settings) to 1.7 min (12 atoms, 64 k-points, spin-polarised, light settings) on 16 vCPUs, summing to 11 min.", "VASP, vdW-DF2 single point, 2 runs (24 atoms, 32 k-points, spin-polarised, light settings): 2.7 to 3.4 min each on 32 vCPUs.", "The learned potential PET-OMat, finite-difference Hessian to precondition DFT's relaxation, 2 runs (6 atoms): 13 s each on 4 vCPUs (AMD EPYC).", "VASP, vdW-DF2 relaxation, 2 runs (6 atoms, spin-polarised): 1.8 min (250 k-points, 3 steps) and 2.0 min (175 k-points, 4 steps) on 16 vCPUs.", "VASP, vdW-DF2 single point with band energies (6 atoms, 250 k-points, bands at 338 k-points, spin-polarised): 2.8 min on 16 vCPUs (AMD EPYC).", "Together these used 7.9 vCPU-hours."]}}